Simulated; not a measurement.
{"formula": "(NH4)2PO3F·H2O", "space_group": "P2_1/c", "property": "refractive index and optical absorption", "method": {"name": "r²SCAN+rVV10 by independent particles, moved to HSE06's gap, without excitons, local fields, phonons or spin–orbit coupling", "program": "dft", "known_error": "In our tests on three crystals of molecules or rare-gas atoms the refractive index was 6 to 9% too high, partly because their relaxed cells are denser than the measured ones."}, "notes": ["The onsets rest on HSE06's gap, which is too narrow in such crystals, and leave out excitons, which lower a real edge and so take back much of that error, or reverse it. In our two tests, that gap lay 0.3 and 0.4 eV above the measured edge of absorption.", "The remaining notes are on the crystal's structure and ground state.", "In a crystal of molecules, the gap in r²SCAN+rVV10 was typically 35 to 45% narrower than by G₀W₀ in our tests."], "structure": {"cell": {"a": 6.194, "b": 8.169, "c": 12.647, "beta": 99.34}, "sites": [["N", "4e", 0.1795, 0.1823, 0.3551], ["N", "4e", 0.214, 0.6796, 0.402], ["H", "4e", 0.0558, 0.7154, 0.4072], ["H", "4e", 0.0412, 0.1119, 0.3305], ["H", "4e", 0.1734, 0.2115, 0.8101], ["H", "4e", 0.1931, 0.2091, 0.4362], ["H", "4e", 0.2129, 0.5893, 0.345], ["H", "4e", 0.2878, 0.6378, 0.4768], ["H", "4e", 0.3014, 0.7222, 0.8787], ["H", "4e", 0.335, 0.0681, 0.0941], ["H", "4e", 0.3098, 0.1088, 0.3433], ["H", "4e", 0.399, 0.5693, 0.6778], ["P", "4e", 0.2984, 0.0803, 0.6379], ["O", "4e", 0.157, 0.0362, 0.7209], ["O", "4e", 0.2233, 0.2342, 0.5755], ["O", "4e", 0.3837, 0.546, 0.6011], ["O", "4e", 0.4582, 0.5732, 0.8217], ["F", "4e", 0.2538, 0.5626, 0.0509]], "relaxed_in": "r²SCAN+rVV10", "starting_structure": "a measured one from the Crystallography Open Database"}, "values": {"refractive_index_at_long_wavelengths": 1.46, "electronic_permittivity": 2.14, "refractive_index_at_589_nm": 1.47, "birefringence_at_long_wavelengths": 0.009, "birefringence_at_589_nm": 0.009, "abbe_number": 84, "onset_of_direct_absorption_at_1_per_μm_eV": 7.56, "onset_above_band_gap_eV": 0.73, "onset_of_direct_absorption_at_10_per_μm_eV": 8.73, "direct_absorption_at_589_nm_per_μm": 0, "efficiency_of_an_ideal_solar_cell_0.5_μm_thick_by_direct_absorption_percent": 0.0}, "ground_state": {"method": "r²SCAN+rVV10", "program": "dft", "energy_above_hull_meV_per_atom": 11, "magnetic_order": "none"}, "notes_on_the_results": {"notes": ["Every transition is moved up by 1.30 eV, which makes the least direct gap 6.86 eV, as in HSE06. The band gap in HSE06 is 6.83 eV, and without phonons nothing is absorbed between the two.", "The transition across r²SCAN+rVV10's least direct gap, at Γ, is forbidden or nearly so: its Kane energy 2|p|²/m is under 0.01 eV. The first transition at that point whose mean Kane energy is 1 eV or more lies 1.53 eV higher.", "Direct absorption that is under 1 per μm, but can still matter in a thick piece, begins at the least direct gap of 6.86 eV.", "Some polarisation reaches 1 per μm at 7.37 eV, and at 7.85 eV all of them do, a spread of 0.48 eV. The first polarisation lies nearly perpendicular to the bc plane and the last along b, 90° apart.", "Up to 14 eV, the mean ε₂, smoothed by 0.1 eV, has a peak of 1.9 at 11.5 eV."]}, "run_times": {"this_property": ["HSE06 single point with band energies (72 atoms, 12 k-points, bands at 6 k-points): 69 s on 16 vCPUs (Intel Xeon).", "r²SCAN+rVV10 single point with independent-particle optics (72 atoms, 30 k-points, 283 bands, k·p interpolation between the k-points): 1.9 min on 16 vCPUs (Intel Xeon).", "r²SCAN+rVV10 single point with independent-particle optics (72 atoms, 30 k-points, 1 k-point for the optics, 119 empty bands): 53 s on 16 vCPUs (Intel Xeon).", "Together these used 63 vCPU-minutes."]}}